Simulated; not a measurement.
{"formula": "AsO2", "space_group": "Pnma", "property": "one free layer's structure and bands, and the energy to peel it off the crystal", "method": {"name": "r²SCAN+rVV10, with HSE06 for the gap that is marked so", "program": "our DFT code", "known_error": "In our tests its exfoliation energies lay within the wide scatter of measurements for three crystals and 35% under the one measurement for a fourth, the gaps of 11 monolayers were on average a fifth narrower than tunnelling spectra give on a substrate (which itself narrows them), and the ionisation energies of three dichalcogenides were within 0.15 eV of the usual values on a substrate, so that with the narrow gaps their affinities came out 0.4 to 0.6 eV too large, while wide-gap BN's ionisation energy was 1.5 eV too small. Those tests were all without HSE06."}, "notes": ["The layer's values leave out spin–orbit coupling.", "The layer was relaxed with about 14 Å of vacuum between its images, keeping its symmetry, and wasn't tested for distortions or unstable vibrations. Its cell is converged to about 0.3% by its stress, with any steps made between relaxations in fixed cells.", "The space group and the ground state are the bulk crystal's, as are the sizes of the errors in the later notes, though their warnings about the method hold for the layer too.", "The remaining notes are on the crystal's structure and ground state.", "The gap in r²SCAN+rVV10 is typically 20 to 30% too narrow, by our tests."], "caution": "Some of these results are doubtful; see the notes after them.", "values": {"exfoliation_energy_meV_per_Å2": 58.4, "exfoliation_energy_meV_per_atom": 185, "layer_band_gap_eV": 4.45, "layer_gap_is_direct": true, "layer_valence_top_at": "Γ", "layer_conduction_bottom_at": "Γ", "layer_band_gap_hse06_eV": 5.69, "layer_ionisation_energy_eV": 9.01, "layer_electron_affinity_eV": 4.55, "layer_magnetic_order": "none", "layer_thickness_between_outermost_nuclei_Å": 5.49, "layer_strain_when_freed_percent": {"least": -2.7, "greatest": 0.7}, "layer_spacing_in_the_crystal_Å": 4.23, "shortest_contact_between_layers_Å": 2.87}, "structure": {"free_layer": {"layer_group_in_its_standard_setting": "pm2_1n", "cell": {"a": 5.28, "b": 7.053, "gamma": 90.0}, "columns": ["element", "x", "y", "height_Å"], "atoms": [["As", 0.0, 0.0563, -1.567], ["As", 0.5, 0.2005, -0.229], ["As", 0.0, 0.7005, 0.229], ["As", 0.5, 0.5564, 1.567], ["O", 0.0, 0.9033, -2.747], ["O", 0.2513, 0.2137, -1.456], ["O", 0.7487, 0.2137, -1.456], ["O", 0.5, 0.4549, -0.043], ["O", 0.0, 0.9549, 0.043], ["O", 0.2487, 0.7137, 1.456], ["O", 0.7513, 0.7137, 1.456], ["O", 0.5, 0.4033, 2.747]], "relaxed_in": "r²SCAN+rVV10"}, "bulk_crystal": {"cell": {"a": 8.458, "b": 5.242, "c": 7.251}, "sites": [["As", "4c", 0.0722, 0.25, 0.1731], ["As", "4c", 0.2665, 0.25, 0.8044], ["O", "4c", 0.2495, 0.25, 0.0555], ["O", "4c", 0.4069, 0.25, 0.4434], ["O", "8d", 0.0846, 0.5045, 0.321]], "relaxed_in": "r²SCAN+rVV10", "starting_structure": "a measured one from the Crystallography Open Database"}}, "ground_state": {"method": "r²SCAN+rVV10", "program": "our DFT code", "energy_above_hull_meV_per_atom": 0, "magnetic_order": "none"}, "notes_on_the_results": {"notes": ["Where the edges lie is less sure than the gap, since other valleys may come close.", "In HSE06, by our DFT code, at the same positions and without spin–orbit coupling, the layer's gap is 5.69 eV, direct or nearly so. The crystal's gap in HSE06 is 5.53 eV.", "The shortest contact between the crystal's layers is As–O, which may be partly a chemical bond, unlike those in the van der Waals crystals of our tests.", "The remaining notes are on the crystal's structure and ground state.", "Only estimates put some other structures of this formula higher, so one may still be lower. They rest partly on a stored DFT result in ABINIT's r²SCAN, shifted by a fit to the scale of our DFT code's r²SCAN+rVV10, and partly on structures that a learned potential relaxed, and DFT didn't."]}, "run_times": {"this_property": ["Our DFT code, r²SCAN+rVV10 single point, 8 runs (24 atoms, 80 k-points): 5 to 11 s each on 16 vCPUs, summing to 60 s.", "Our DFT code, r²SCAN+rVV10 single point, 2 runs (12 atoms, 20 k-points, cell with vacuum): 18 to 20 s each on 4 vCPUs (AMD EPYC).", "Our DFT code, r²SCAN+rVV10 relaxation in a fixed cell, 5 runs (12 atoms, 20 k-points, cell with vacuum): from 10 s to 16 s (both of those: 8 steps) on 16 vCPUs (AMD EPYC), summing to 63 s.", "Our DFT code, r²SCAN+rVV10 single point with band energies (12 atoms, 20 k-points, bands at 34 k-points, cell with vacuum): 15 s on 16 vCPUs (AMD EPYC).", "Our DFT code, r²SCAN+rVV10 single point with band energies (12 atoms, 20 k-points, bands at 9 k-points, cell with vacuum): 21 s on 4 vCPUs (AMD EPYC).", "Our DFT code, HSE06 single point with band energies (12 atoms, 12 k-points, bands at 2 k-points, cell with vacuum): 18 s on 32 vCPUs (AMD EPYC).", "Our DFT code, HSE06 single point with band energies (24 atoms, 24 k-points, bands at 4 k-points): 31 s on 16 vCPUs (AMD EPYC).", "Together these used 59 vCPU-minutes."]}}